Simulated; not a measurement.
{"formula": "ZrTaIr2", "space_group": "Amm2", "property": "relaxed structure and formation energy", "method": {"name": "r²SCAN", "program": "dft", "known_error": "On alloys and other crystals with few anions or none in our tests, it missed measured formation enthalpies by 0.05 eV per atom and volumes by 1.5% on average. Its competing phases and elements may have used any of our builds. Put on one zero, their energies agreed within 0.13 meV per atom in nine of ten, but about one magnetic run in fifty ended in another state."}, "notes": ["A learned potential took the relaxation's first steps, and DFT finished it. No distortion of lower symmetry was looked for, except any that an order of spins or orbitals brings, so the crystal may be unstable against one.", "The values with spin–orbit coupling rest on a further run, with no atom moved. All the others leave it out.", "The hull is built from a list of measured and predicted phases of these elements, in the same method. Most of those were relaxed by a learned potential and then loosely by DFT, which in a few left the potential's cell as it was.", "In our tests the cohesive energies of 22 transition metals missed by 0.4 eV per atom on average, and a compound carries its elements' errors in proportion.", "The states at the Fermi level are averaged over about 0.1 eV.", "A label such as Ir1 counts that element's sites, in the structure's order.", "The formation energy is relative to ω-Zr (lower in r²SCAN than its usual form), bcc Ta and fcc Ir.", "Our list of phases has no other structure of this formula, so none was compared."], "values": {"formation_energy_eV_per_atom": -0.788, "energy_above_hull_meV_per_atom": 38, "cohesive_energy_eV_per_atom": 7.76, "band_gap_eV": 0.0, "states_at_fermi_level_per_eV_per_atom": 0.56, "unenhanced_sommerfeld_coefficient_mJ_per_K2_per_mol_of_atoms": 1.33, "density_g_per_cm3": 15.78, "volume_Å3_per_atom": 17.27, "magnetic_order": "none", "formation_energy_with_spin_orbit_eV_per_atom": -0.789, "band_gap_with_spin_orbit_eV": 0.0, "states_at_fermi_level_with_spin_orbit_per_eV_per_atom": 0.57, "dimensions_of_bonding": 3, "is_polar": true, "nearest_neighbours_Å": {"Zr–Ir": 2.66, "Ta–Ir": 2.71}, "neighbours": {"Zr": "7 Ir (1 at 2.66, 4 at 2.73 and 2 at 2.89 Å), 2 Zr at 3.09 Å and 4 Ta at 3.44 Å", "Ta": "7 Ir (1 at 2.71, 4 at 2.73 and 2 at 2.85 Å), 2 Ta at 3.09 Å and 4 Zr at 3.44 Å", "Ir1": "3 Zr (1 at 2.66 and 2 at 2.89 Å), 4 Ta at 2.73 Å and 4 Ir (2 at 2.90 and 2 at 3.09 Å)", "Ir2": "3 Ta (1 at 2.71 and 2 at 2.85 Å), 4 Zr at 2.73 Å and 4 Ir (2 at 2.90 and 2 at 3.09 Å)"}, "lowest_mixture_of_other_formulas": [{"formula": "Zr2TaIr3", "space_group": "Immm", "share_of_atoms": 0.75, "formation_energy_eV_per_atom": -0.884, "structure_is_by_analogy": true}, {"formula": "TaIr", "space_group": "Cmcm", "share_of_atoms": 0.25, "formation_energy_eV_per_atom": -0.652, "structure_is_by_analogy": true}], "energy_above_that_mixture_meV_per_atom": 38}, "structure": {"cell": {"a": 4.378, "b": 3.091, "c": 10.212}, "sites": [["Zr", "2a", 0, 0, 0], ["Ta", "2b", 0.5, 0, 0.2885], ["Ir", "2a", 0, 0, 0.7394], ["Ir", "2b", 0.5, 0, 0.5535]], "relaxed_in": "r²SCAN", "before_relaxation": {"source": "a calculated one from the Alexandria database", "space_group": "Pm", "cell": {"a": 3.108, "b": 4.42, "c": 5.321, "beta": 105.94}, "sites": [["Zr", "1a", 0, 0, 0], ["Ta", "1b", 0.2762, 0.5, 0.5782], ["Ir", "1a", 0.728, 0, 0.4785], ["Ir", "1b", 0.5503, 0.5, 0.1089]]}}, "notes_on_the_results": {"notes": ["The crystal's relaxation began in space group Pm with 4 atoms in the primitive cell, and ended within 0.03 Å of the higher symmetry of space group Amm2.", "The TaIr in the mixture lies 11 meV per atom below a measured form, which is in space group Pmma (COD 1523600).", "No lower state came from starting with parallel or opposed spins."]}, "run_times": {"relaxation_and_ground_state": ["The learned potential PET-MAD, first guess at the structure, which DFT may not use (4 atoms): 14 s on 4 vCPUs (AMD EPYC).", "r²SCAN single point, 12 runs: from 9 s (4 atoms, 504 k-points, light settings) to 31 s (8 atoms, 240 k-points, spin-polarised, light settings) on 4 vCPUs, summing to 3.7 min.", "r²SCAN relaxation, 2 runs (4 atoms): 16 s (588 k-points, 10 steps) and 40 s (2,940 k-points, 7 steps) on 16 vCPUs (AMD EPYC).", "r²SCAN single point with band energies (4 atoms, 648 k-points, bands at 506 k-points): 24 s on 4 vCPUs (AMD EPYC).", "r²SCAN single point with density of states (4 atoms, 2,058 k-points): 30 s on 4 vCPUs (AMD EPYC).", "r²SCAN+SOC single point with density of states (4 atoms, 2,058 k-points): 31 s on 16 vCPUs (AMD EPYC).", "Together these used 43 vCPU-minutes."]}}